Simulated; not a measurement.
{"formula": "Ba2NiO4", "space_group": "I4/mmm", "property": "surface energy and work function", "of": {"face": "(1 0 1)", "terminations": ["NiO, with O at 0.55 Å beneath it as cut", "O, with Ba at 0.81 Å beneath it as cut"]}, "method": {"name": "r²SCAN on a slab", "program": "dft", "known_error": "In our r²SCAN tests on four faces of Fe and Ni, work functions were 0.25 to 1.0 eV too low, and Fe's mean surface energy matched measurement; other magnets' are untested."}, "notes": ["The slab was started in the crystal's magnetic order, and no other was tried at the face.", "The surface stress is rough: in our test on one face of a metal, it went from 0.8 to 1.9 N/m with the mesh and the thickness.", "The moments are sizes, for each element's outermost atoms, however deep those lie. Each is within a sphere whose radius is about 0.4 of its atom's shortest bond, so a change in that bond at the face changes the value by that alone.", "The cut breaks 22.3 Ba–O (2.70 to 2.80 Å) and 7.4 Ni–O (1.89 to 1.98 Å) bonds per nm², for the two new faces together.", "The slab's two sides differ, so its energy and stress are their means, and any pair of numbers is in the order of the terminations.", "The slab's atoms weren't shaken in DFT, so any distortion that orders the orbitals at the face may have been missed. In our tests with a U on six faces whose ions have a choice of orbitals, shaking lowered two surface energies, by 12 and 23%.", "The slab is bare and stoichiometric. A learned potential (PET-OMat) chose its cut and starting positions, from which r²SCAN relaxed it, with its middle held. A reconstruction may have been missed, and no other thickness was tried.", "The remaining notes are on the crystal's structure and ground state.", "Without a U, r²SCAN can turn an insulating oxide or halide with moments into a metal.", "r²SCAN can give a metal moments that are too large, or that the real one lacks, and can choose the wrong order."], "caution": "Some of these results are doubtful; see the notes after them.", "structure": {"cell": {"a": 3.955, "c": 13.028}, "sites": [["Ba", "4e", 0, 0, 0.3587], ["Ni", "2a", 0, 0, 0], ["O", "4c", 0, 0.5, 0], ["O", "4e", 0, 0, 0.145]], "relaxed_in": "r²SCAN", "starting_structure": "a calculated one from the Alexandria database", "slab": {"atoms": 42, "thickness_A": 11.4, "surface_cell": {"a": 7.09, "b": 7.91, "gamma": 73.8}}}, "values": {"mean_surface_energy_J_per_m2": 0.93, "work_function_eV": [5.71, 4.5], "mean_tensile_surface_stress_averaged_over_directions_N_per_m": -1.0, "outer_atoms_move_out_from_slab_middle_A": [{"Ni": {"least": -0.32, "greatest": -0.2}, "O": {"least": 0.3, "greatest": 0.58}}, {"O": -0.32}], "moment_within_spheres_of_topmost_atoms_μB": [{"Ni": {"least": 0.84, "greatest": 1.77}}, {"Ni": 0.42}], "their_moment_within_spheres_in_the_crystal_μB": [{"Ni": 0.7}, {"Ni": 0.7}]}, "ground_state": {"method": "r²SCAN", "program": "dft", "energy_above_hull_meV_per_atom": 100, "magnetic_order": "ferromagnetic", "kind_of_order_is_decided_in_this_method": false}, "notes_on_the_results": {"notes": ["Those differ slightly, which adds to the error of any difference between the runs, and can by itself fail a check.", "Relaxing doubles the face's cell.", "It moves O atoms by up to 1.3 Å, so the values are of a face that has rearranged, and may no longer end as it was cut.", "In r²SCAN+U (U = 2.4 eV on Ni) the crystal is a metal. Here it's relaxed and cut without the U, which our slabs keep only for closed shells, or for magnets with a clear gap. The slab's d or f electrons may still have settled in other orbitals than the crystal's, which isn't checked directly.", "Another cut of this face gives 0.99 J/m², as the mean of its two sides.", "The remaining notes are on the crystal's structure and ground state.", "Learned potentials relaxed some other structures of this formula and put them higher, and DFT didn't calculate them, so one may still be lower.", "The magnetic order is undecided, since the lowest states are too close to rank with confidence."]}, "run_times": {"this_property": ["The learned potential PET-OMat, first guess at the structure, which DFT may not use (7 atoms): 12 s on 4 vCPUs (AMD EPYC).", "The learned potential PET-OMat, screening and relaxations of candidate slabs, 3 runs (at most 96 atoms): from 46 s (1 face) to 2.2 min (13 faces) on 16 vCPUs, summing to 3.9 min.", "r²SCAN relaxation in a fixed cell (14 atoms, 100 k-points, spin-polarised, cell with vacuum, 4 steps): 79 s on 4 vCPUs (Intel Xeon Platinum 8259CL).", "r²SCAN relaxation in a fixed cell, 2 runs (42 atoms, 30 k-points, spin-polarised, cell with vacuum): 3.4 min (7 steps) and 8.2 min (18 steps) on 16 vCPUs (AMD EPYC).", "r²SCAN single point, 3 runs (spin-polarised): from 28 s (14 atoms, 196 k-points, cell with vacuum) to 4.4 min (7 atoms, 2,400 k-points) on 4 vCPUs, summing to 7.3 min.", "r²SCAN single point, 4 runs (spin-polarised): from 76 s (14 atoms, 1,008 k-points) to 3.9 min (42 atoms, 56 k-points, cell with vacuum) on 16 vCPUs (AMD EPYC), summing to 11 min.", "r²SCAN relaxation in a fixed cell (28 atoms, 49 k-points, spin-polarised, cell with vacuum, 12 steps): 23 min on 16 vCPUs (AMD EPYC).", "r²SCAN single point with band energies (28 atoms, 100 k-points, bands at 26 k-points, spin-polarised, cell with vacuum): 2.4 min on 16 vCPUs (AMD EPYC).", "Together these used 14 vCPU-hours.", "These runs were for 4 cuts of its faces together."]}}